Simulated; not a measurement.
{"formula": "Mg14ZrAl", "space_group": "P-6m2", "property": "Bader charges", "method": {"name": "r²SCAN, with Bader's analysis of the density", "program": "our DFT code", "known_error": "In our tests on over 100 crystals, our DFT code's and VASP's mean charges of an element differed by 0.01 e in the median, and by about 0.3 e at most, in perchlorates, where our DFT code's match a calculation with all the electrons."}, "notes": ["Sites are numbered by element in the order of the structure's list, and are given only where an element's atoms differ by 0.05 e or more.", "A Bader charge is not an oxidation state: in a salt it's usually smaller, and in an alloy it also counts how the atoms share the space.", "Our own script averages the atoms' charges, and gives any maximum of the density on a bond between two like atoms of a non-metal or metalloid to those atoms.", "Electrons between the atoms, as in an electride, count as an atom's unless the density has a maximum there."], "caution": "The crystal's structure or ground state is in some doubt; see the notes after the results.", "values": {"mean_charges_e": {"Mg": 0.64, "Zr": -5.54, "Al": -3.13}, "charges_of_unlike_sites_e": {"Mg1": 0.15, "Mg2": 0.86, "Mg3": 0.28, "Mg4": 0.86}, "mean_basin_volumes_Å3": {"Mg": 15.8, "Zr": 77.8, "Al": 51.1}, "electrons_outside_the_atoms_per_formula_unit": 0.25}, "structure": {"cell": {"a": 6.331, "c": 10.152}, "sites": [["Mg", "2g", 0, 0, 0.2412], ["Mg", "3j", 0.8286, 0.1714, 0], ["Mg", "3k", 0.8354, 0.1646, 0.5], ["Mg", "6n", 0.495, 0.505, 0.2541], ["Zr", "1c", "1/3", "2/3", 0], ["Al", "1d", "1/3", "2/3", 0.5]], "relaxed_in": "r²SCAN", "starting_structure": "a calculated one from the Alexandria database"}, "ground_state": {"method": "r²SCAN", "program": "our DFT code", "energy_above_hull_meV_per_atom": 89, "magnetic_order": "ferromagnetic", "kind_of_order_is_decided_in_this_method": false}, "notes_on_the_results": {"notes": ["The density has maxima away from the nuclei, whose 0.25 electrons per formula unit belong to no atom.", "The remaining notes are on the crystal's structure and ground state.", "Another structure of this formula, one from the Materials Project in space group Amm2, lies 21 meV per atom below the crystal.", "The magnetic order is undecided, since the lowest states are too close to rank with confidence. DFT often gives a metal weak moments that the real one lacks, so this one's may not be real."]}, "run_times": {"this_property": ["Our DFT code, r²SCAN single point with Bader charges (16 atoms, 756 k-points, spin-polarised): 68 s on 16 vCPUs (AMD EPYC)."]}}